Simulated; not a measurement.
{"formula": "RbK2SbCl6", "space_group": "R3", "property": "refractive index and optical absorption", "method": {"name": "r²SCAN+rVV10 by independent particles, moved to HSE06's gap, without excitons, local fields, phonons or spin–orbit coupling", "program": "dft", "known_error": "In our tests on 54 crystals with direct gaps over 1.2 eV, it missed the refractive index measured below the gap by 3% on average, while Abbe numbers were about a quarter too high, and absorption near the edge was often only half the measured."}, "notes": ["The onsets rest on HSE06's gap, which is too narrow in such halides, and leave out excitons, which lower a real edge and so take back part of that error. In our tests on five, that gap lay from 1.5 eV under the measured edge of absorption to 0.3 above it.", "Coordinates of k are in the reciprocal axes of the conventional cell.", "The remaining notes are on the crystal's structure and ground state.", "The gap of a halide in r²SCAN+rVV10 is typically 25 to 35% too narrow, by our tests.", "With spin–orbit coupling a gap in r²SCAN+rVV10 is usually too narrow, so it needn't be nearer the real one than the gap without."], "caution": "Some of these results are doubtful; see the notes after them.", "values": {"refractive_index_at_long_wavelengths": 1.74, "electronic_permittivity": 3.04, "refractive_index_at_589_nm": 1.8, "refractive_index_at_589_nm_by_polarisation": {"across c": 1.8, "along c": 1.78}, "birefringence_at_long_wavelengths": 0.019, "birefringence_at_589_nm": 0.021, "abbe_number": 19, "onset_of_direct_absorption_at_1_per_μm_eV": 4.53, "onset_above_band_gap_eV": 0.0, "onset_of_direct_absorption_at_10_per_μm_eV": 4.58, "direct_absorption_at_589_nm_per_μm": 0, "efficiency_of_an_ideal_solar_cell_0.5_μm_thick_by_direct_absorption_percent": 0.0}, "structure": {"cell": {"a": 7.746, "c": 19.252}, "sites": [["Rb", "3a", 0, 0, 0], ["K", "3a", 0, 0, 0.211], ["K", "3a", 0, 0, 0.7259], ["Sb", "3a", 0, 0, 0.5128], ["Cl", "9b", 0.0037, 0.7384, 0.5975], ["Cl", "9b", 0.0492, 0.3432, 0.109]], "relaxed_in": "r²SCAN+rVV10", "starting_structure": "a calculated one from the Alexandria database"}, "ground_state": {"method": "r²SCAN+rVV10", "program": "dft", "energy_above_hull_meV_per_atom": 46, "magnetic_order": "none"}, "notes_on_the_results": {"notes": ["Every transition is moved up by 0.58 eV, which makes the least direct gap 4.53 eV, as in HSE06. That is also its band gap.", "The transition across r²SCAN+rVV10's least direct gap, at the zone-boundary point k = (0, 0, 1.5), is allowed: its Kane energy 2|p|²/m is 1.30 eV, as a mean over polarisations (0.00 across c and 3.9 along c).", "The polarisations' onsets lie close together: their spread, from where one reaches 1 per μm to where all do, is 0.03 eV.", "Up to 12 eV, the mean ε₂, smoothed by 0.1 eV, has 6 peaks, of which the lowest in energy and the most prominent are 8.3 at 4.8 eV, 9.4 at 6.8 eV, 1.7 at 8.4 eV and 2.6 at 9.8 eV.", "Spin–orbit coupling, which is left out, narrows the least direct gap by 0.25 eV, and may move the onsets by as much."]}, "run_times": {"this_property": ["HSE06 single point with band energies (10 atoms, 16 k-points, bands at 4 k-points): 51 s on 16 vCPUs (Intel Xeon).", "r²SCAN+rVV10 single point with independent-particle optics (10 atoms, 4×4×4 k-mesh, 100 bands, k·p interpolation between the k-points): 52 s on 4 vCPUs (Intel Xeon).", "r²SCAN+rVV10 single point with independent-particle optics (10 atoms, 4×4×4 k-mesh, 1 k-point for the optics, 28 empty bands): 43 s on 4 vCPUs (Intel Xeon).", "Together these used 20 vCPU-minutes."]}}